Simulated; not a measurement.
{"formula": "Sr4Al6MoO16", "space_group": "I-4m2", "property": "phonon spectrum", "method": {"name": "harmonic phonons by finite displacements in r²SCAN", "program": "Our DFT code for the forces and phonopy 4.13 for the interpolation, with our own scripts for the force constants and sums", "known_error": "In our tests of r²SCAN, 11 of 136 crystals with a measured structure had an imaginary mode, and in 7 crystals whose lowest mode was at 20i to 73i cm⁻¹, VASP's lay within 9 cm⁻¹ of it."}, "notes": ["The force constants are from frozen waves at 4 distinct wavevectors, on a superlattice that is at least 16 Å across.", "The LO–TO splitting is from Born charges and ε∞ found by perturbation theory in our DFT code with r²SCAN.", "The optical frequencies at Γ are without the shift of the longitudinal modes.", "The zone's boundary is listed only where a wave doubles the cell.", "The dispersion's lines are in the reciprocal axes of the conventional cell, and run from Γ up to the wave that doubles the primitive cell. A point with * is interpolated, which is least sure for the lowest branches, and can make a real mode imaginary. At ζ = 0 the longitudinal modes have their shift for that direction.", "A negative frequency is an imaginary one.", "Wavevectors q are in the reciprocal axes of the conventional cell.", "The remaining notes are on the crystal's structure and ground state.", "In a wide-gap oxide of Ti, V, Nb, Ta, Mo or W, the gap in r²SCAN is typically 0 to 15% below the measured edge of absorption, by our tests."], "caution": "Some of these results are doubtful; see the notes after them.", "values": {"has_imaginary_modes": true, "most_imaginary_frequency_cm-1": -43, "most_imaginary_at": "Γ", "highest_frequency_cm-1": 997, "optical_frequencies_at_gamma_cm-1": [-43, 51, 51, 63, 73, 74, 74, 86, 86, 90, 113, 124, 127, 127, 130, 135, 144, 144, 151, 155, 156, 156, 163, 173, 173, 186, 231, 231, 243, 298, 298, 302, 307, 307, 325, 325, 326, 339, 342, 374, 374, 375, 378, 379, 379, 381, 384, 387, 387, 405, 408, 479, 483, 511, 511, 515, 608, 608, 620, 676, 678, 678, 826, 836, 836, 845, 891, 891, 898, 903, 926, 933, 933, 945, 955, 978, 978, 984], "highest_longitudinal_frequency_at_gamma_cm-1": 986, "frequencies_at_zone_boundary_cm-1": {"q = (1/2, 0, 1/2)": [18, 39, 54, 56, 61, 68, 78, 79, 81, 88, 91, 92, 99, 109, 117, 133, 133, 138, 144, 151, 154, 161, 165, 172, 176, 212, 220, 220, 224, 235, 239, 250, 258, 277, 289, 303, 305, 308, 314, 315, 322, 328, 329, 330, 366, 372, 382, 383, 390, 394, 398, 404, 409, 413, 459, 471, 541, 562, 579, 588, 601, 605, 661, 679, 687, 829, 838, 842, 859, 886, 890, 898, 926, 931, 933, 940, 955, 973, 980, 983, 986], "q = (1/2, 1/2, 0)": [27, 32, 51, 54, 67, 70, 75, 81, 83, 83, 87, 99, 105, 111, 116, 120, 135, 140, 142, 154, 158, 160, 161, 170, 178, 207, 219, 229, 230, 230, 245, 248, 259, 271, 282, 298, 309, 313, 314, 318, 318, 326, 327, 330, 371, 372, 382, 387, 387, 390, 395, 406, 412, 414, 455, 473, 544, 559, 579, 585, 597, 613, 663, 680, 685, 828, 836, 844, 862, 872, 898, 908, 926, 930, 931, 938, 963, 966, 972, 984, 989], "q = (0, 0, 1)": [39, 39, 46, 74, 74, 75, 79, 82, 82, 92, 103, 103, 118, 120, 120, 123, 154, 161, 165, 165, 167, 192, 192, 198, 226, 226, 231, 234, 237, 237, 237, 242, 249, 249, 268, 302, 303, 304, 304, 306, 307, 318, 324, 324, 331, 351, 351, 354, 379, 391, 404, 406, 406, 425, 426, 554, 564, 564, 567, 595, 595, 608, 663, 666, 666, 838, 838, 839, 889, 889, 891, 898, 926, 930, 933, 933, 933, 954, 990, 990, 997]}, "dispersion_cm-1": {"(ζ, 0, 0)": {"ζ = 0": [-43, 0, 0, 0, 51, 63, 65, 73, 75, 75, 86, 88, 90, 113, 124, 127, 130, 134, 135, 144, 145, 151, 155, 156, 156, 163, 173, 186, 198, 231, 231, 243, 298, 298, 302, 307, 307, 325, 326, 327, 339, 342, 374, 375, 378, 379, 379, 381, 384, 384, 387, 405, 408, 428, 479, 483, 511, 511, 515, 608, 620, 626, 676, 678, 678, 826, 836, 844, 845, 891, 898, 903, 926, 931, 933, 945, 955, 966, 978, 979, 984], "ζ = 1/2*": [-12, 49, 49, 56, 63, 73, 76, 80, 84, 95, 96, 104, 110, 114, 119, 125, 127, 146, 148, 157, 157, 162, 168, 170, 177, 184, 190, 198, 210, 234, 244, 265, 278, 282, 289, 303, 306, 308, 310, 324, 325, 328, 348, 351, 355, 359, 369, 380, 392, 395, 400, 403, 409, 413, 419, 521, 539, 542, 568, 601, 605, 614, 668, 672, 675, 831, 837, 841, 859, 890, 898, 902, 926, 930, 933, 938, 944, 969, 981, 984, 990], "ζ = 1": [39, 39, 46, 74, 74, 75, 79, 82, 82, 92, 103, 103, 118, 120, 120, 123, 154, 161, 165, 165, 167, 192, 192, 198, 226, 226, 231, 234, 237, 237, 237, 242, 249, 249, 268, 302, 303, 304, 304, 306, 307, 318, 324, 324, 331, 351, 351, 354, 379, 391, 404, 406, 406, 425, 426, 554, 564, 564, 567, 595, 595, 608, 663, 666, 666, 838, 838, 839, 889, 889, 891, 898, 926, 930, 933, 933, 933, 954, 990, 990, 997]}, "(ζ, ζ, 0)": {"ζ = 0": [-43, 0, 0, 0, 51, 63, 65, 73, 75, 75, 86, 88, 90, 113, 124, 127, 130, 134, 135, 144, 145, 151, 155, 156, 156, 163, 173, 186, 198, 231, 231, 243, 298, 298, 302, 307, 307, 325, 326, 327, 339, 342, 374, 375, 378, 379, 379, 381, 384, 384, 387, 405, 408, 428, 479, 483, 511, 511, 515, 608, 620, 626, 676, 678, 678, 826, 836, 844, 845, 891, 898, 903, 926, 931, 933, 945, 955, 966, 978, 979, 984], "ζ = 1/4*": [-31, 33, 40, 48, 58, 70, 73, 75, 76, 85, 89, 95, 109, 112, 120, 126, 130, 132, 137, 143, 150, 155, 162, 165, 172, 173, 184, 197, 204, 232, 243, 250, 284, 286, 294, 308, 310, 315, 323, 326, 327, 328, 348, 363, 371, 375, 378, 383, 386, 392, 400, 403, 407, 419, 460, 475, 530, 534, 548, 600, 615, 617, 670, 679, 681, 827, 836, 844, 851, 883, 898, 906, 926, 930, 932, 941, 959, 966, 976, 982, 987], "ζ = 1/2": [27, 32, 51, 54, 67, 70, 75, 81, 83, 83, 87, 99, 105, 111, 116, 120, 135, 140, 142, 154, 158, 160, 161, 170, 178, 207, 219, 229, 230, 230, 245, 248, 259, 271, 282, 298, 309, 313, 314, 318, 318, 326, 327, 330, 371, 372, 382, 387, 387, 390, 395, 406, 412, 414, 455, 473, 544, 559, 579, 585, 597, 613, 663, 680, 685, 828, 836, 844, 862, 872, 898, 908, 926, 930, 931, 938, 963, 966, 972, 984, 989]}, "(0, 0, ζ)": {"ζ = 0": [-43, 0, 0, 0, 51, 51, 63, 75, 75, 79, 86, 86, 94, 113, 124, 127, 127, 130, 135, 144, 144, 151, 156, 156, 163, 173, 173, 186, 189, 231, 231, 243, 298, 298, 303, 307, 307, 325, 325, 327, 339, 342, 374, 374, 375, 379, 379, 381, 384, 387, 387, 405, 408, 428, 479, 485, 511, 511, 515, 608, 608, 634, 676, 678, 678, 836, 836, 836, 852, 891, 891, 898, 926, 933, 933, 944, 945, 978, 978, 984, 986], "ζ = 1/2*": [21, 44, 44, 59, 59, 72, 75, 82, 82, 98, 98, 99, 100, 124, 124, 125, 131, 144, 150, 150, 153, 163, 172, 172, 191, 191, 192, 194, 201, 231, 231, 275, 279, 279, 295, 300, 303, 310, 314, 323, 323, 327, 350, 350, 357, 357, 367, 381, 388, 394, 402, 402, 409, 412, 422, 518, 539, 539, 575, 602, 602, 612, 670, 671, 671, 838, 838, 838, 864, 890, 890, 898, 926, 933, 933, 935, 944, 973, 983, 983, 991], "ζ = 1": [39, 39, 46, 74, 74, 75, 79, 82, 82, 92, 103, 103, 118, 120, 120, 123, 154, 161, 165, 165, 167, 192, 192, 198, 226, 226, 231, 234, 237, 237, 237, 242, 249, 249, 268, 302, 303, 304, 304, 306, 307, 318, 324, 324, 331, 351, 351, 354, 379, 391, 404, 406, 406, 425, 426, 554, 564, 564, 567, 595, 595, 608, 663, 666, 666, 838, 838, 839, 889, 889, 891, 898, 926, 930, 933, 933, 933, 954, 990, 990, 997]}}, "density_of_states": {"bin_width_cm-1": 50, "percent_of_modes": [3, 11, 10, 9, 6, 5, 11, 8, 5, 1, 2, 4, 2, 4, 0, 0, 4, 5, 6, 6], "percent_imaginary": 0.4}, "mean_frequency_cm-1": null, "zero_point_energy_meV_per_atom": null, "vibrational_entropy_J_per_K_mol_atoms": null, "isochoric_heat_capacity_J_per_K_mol_atoms": null}, "structure": {"cell": {"a": 9.409, "c": 9.595}, "sites": [["Sr", "8g", 0.2416, 0.2416, 0], ["Al", "2a", 0, 0, 0], ["Al", "2b", 0, 0, 0.5], ["Al", "8i", 0.2481, 0, 0.254], ["Mo", "2c", 0, 0.5, 0.25], ["O", "8h", 0.3388, 0.8388, 0.25], ["O", "8i", 0.1536, 0, 0.0988], ["O", "8i", 0.1641, 0, 0.4155], ["O", "8i", 0.347, 0, 0.858]], "relaxed_in": "r²SCAN", "starting_structure": "a calculated one from the Materials Project"}, "ground_state": {"method": "r²SCAN", "program": "our DFT code", "energy_above_hull_meV_per_atom": 9, "magnetic_order": "none"}, "notes_on_the_results": {"notes": ["There are imaginary modes at 1 of the 4 wavevectors that were calculated. The lowest calculated mode is 43i cm⁻¹ at Γ. It has 53% of its kinetic energy on O and 47% on Sr, and moves the atoms mostly perpendicular to c. O moves furthest. So the crystal would distort at 0 K, unless zero-point motion prevents it. Heat can make such a structure stable, which harmonic phonons can't show.", "The sums over the modes don't count as values, since they need every mode to be real. With every imaginary mode, which is 0.4% of all, taken as a real one of the same size, the sums over the zone give a mean frequency of 407 cm⁻¹, a zero-point energy of 75.6 meV per atom, and at 298 K an entropy of 21.1 and a heat capacity of 17.9 J/(K·mol of atoms). The lowest gap in the spectrum runs from 634 to 660 cm⁻¹."]}, "run_times": {"this_property": ["Our DFT code, r²SCAN single point (27 atoms, 32 k-points): 29 s on 4 vCPUs (AMD EPYC).", "Our DFT code, r²SCAN single point, 111 runs: from 7 s (27 atoms, 32 k-points) to 57 s (54 atoms, 16 k-points) on 16 vCPUs, summing to 50 min.", "Our DFT code, r²SCAN DFPT permittivity and Born charges with their ground state (27 atoms, 3×3×3 k-mesh, further k-points of its own for the field's response): 15 s on 16 vCPUs (AMD EPYC).", "phonopy, phonon spectrum and thermal properties from given force constants (27 atoms): 5 s on 4 vCPUs (AMD EPYC).", "phonopy, phonon density of states from given force constants (27 atoms): 2 s on 4 vCPUs (AMD EPYC).", "phonopy, phonon dispersion from given force constants (27 atoms): 3 s on 4 vCPUs (AMD EPYC).", "Together these used 13 vCPU-hours."]}}